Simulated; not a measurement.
{"formula": "NaGaH3BP2O10", "space_group": "C2/c", "property": "orbital make-up of the electronic states", "method": {"name": "r²SCAN, with Löwdin's projections of the states", "program": "our DFT code", "known_error": "In our tests on 61 crystals, our DFT code and VASP agreed within 0.05 eV on a centre and 1 point on a share nine times in ten, but another choice of orbitals often changes a share by 10 to 60% of itself, and typically moves a centre by 0.1 eV, or by 0.3 for an early metal's d and 0.7 for a metal's p."}, "notes": ["Our DFT code projects the states on free atoms' orbitals, made orthogonal by Löwdin's method, and our own script averages over energy, so counts and shares are approximate.", "A shell's centre is the mean energy of the middle 80% of its filled states, over all its element's atoms, and its marks are the means around their 10% and 90% points. Its count includes its share of the bonds, so a formally empty shell has one too.", "What a shell has below the lowest energy that is counted, as in the 2s bands of N, O and F, is left out, so its count can be short.", "Energies are from the valence-band top, and states are counted down to −12 eV, or −17 for Ga 4s. A shell may have gaps between its marks, so its centre is a mean and needn't be a level. Weight in a distant band can pull a mark far out, and the centre too.", "The shares of the highest filled and the lowest empty state are means over any states that are degenerate with them. Those within 0.3 eV can differ, since a flatter band nearby can outweigh that state.", "The remaining notes are on the crystal's structure and ground state.", "The gap in r²SCAN is typically 20 to 30% too narrow, by our tests."], "caution": "Some of these results are doubtful; see the notes after them.", "structure": {"cell": {"a": 10.395, "b": 8.114, "c": 9.074, "beta": 116.5}, "sites": [["Na", "4e", 0, 0.1351, 0.25], ["Ga", "4c", 0.25, 0.25, 0], ["H", "4d", 0.25, 0.25, 0.5], ["H", "8f", -0.0099, 0.3181, 0.9272], ["B", "4e", 0, 0.5298, 0.25], ["P", "8f", 0.2224, 0.0666, 0.6778], ["O", "8f", 0.0621, 0.3703, 0.9013], ["O", "8f", 0.1108, 0.4205, 0.2484], ["O", "8f", 0.1619, 0.1995, 0.5413], ["O", "8f", 0.1719, 0.1064, 0.11], ["O", "8f", 0.1743, 0.0983, 0.8105]], "relaxed_in": "r²SCAN", "starting_structure": "a measured one from the Crystallography Open Database"}, "values": {"filled_shells": {"Ga 4s": {"electrons_per_atom": 0.5, "centre_eV": -7.0, "lower_mark_eV": -8.6, "upper_mark_eV": -4.0}, "Ga 4p": {"electrons_per_atom": 0.8, "centre_eV": -4.73, "lower_mark_eV": -7.0, "upper_mark_eV": -2.2}, "H 1s": {"electrons_per_atom": 0.4, "centre_eV": -6.67, "lower_mark_eV": -8.3, "upper_mark_eV": -3.5}, "B 2p": {"electrons_per_atom": 1.1, "centre_eV": -6.24, "lower_mark_eV": -8.3, "upper_mark_eV": -3.1}, "P 3p": {"electrons_per_atom": 1.1, "centre_eV": -5.03, "lower_mark_eV": -7.7, "upper_mark_eV": -2.4}, "O 2p": {"electrons_per_atom": 5.0, "centre_eV": -2.87, "lower_mark_eV": -7.2, "upper_mark_eV": -0.4}}, "shares_within_0.3_eV_of_the_valence_band_top_percent": {"O 2p": 98, "the rest": 1}, "shares_within_0.3_eV_of_the_conduction_band_bottom_percent": {"Ga 4s": 27, "H 1s": 7, "O 2p": 5, "P 3p": 3, "Ga 4p": 1, "the rest": 56}, "shares_of_the_highest_filled_state_percent": {"O 2p": 99, "the rest": 1}, "shares_of_the_lowest_empty_state_percent": {"Ga 4s": 26, "H 1s": 8, "O 2p": 4, "P 3p": 3, "the rest": 60}}, "ground_state": {"method": "r²SCAN", "program": "our DFT code", "energy_above_hull_meV_per_atom": 0, "magnetic_order": "none"}, "notes_on_the_results": {"notes": ["The rest of the states lies in shells that aren't named, such as most elements' outer s, or in no orbital, as between the atoms. At the conduction-band bottom it is so large that the named shells are a poor description. Most metals' empty p shells aren't projected on, so their neighbours' counts and shares take in part of that weight.", "The remaining notes are on the crystal's structure and ground state.", "Learned potentials relaxed some other structures of this formula and put them higher, and DFT didn't calculate them, so one may still be lower."]}, "run_times": {"this_property": ["Our DFT code, r²SCAN single point with density of states (36 atoms, 48 k-points, 567-point k-mesh for the density of states): 48 s on 16 vCPUs (AMD EPYC)."]}}